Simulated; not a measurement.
{"formula": "Ca8Rh2Au3", "space_group": "Cmmm", "property": "orbital make-up of the electronic states", "method": {"name": "r²SCAN, with Löwdin's projections of the states", "program": "our DFT code", "known_error": "In our tests on 61 crystals, our DFT code and VASP agreed within 0.05 eV on a centre and 1 point on a share nine times in ten, but another choice of orbitals often changes a share by 10 to 60% of itself, and typically moves a centre by 0.1 eV, or by 0.3 for an early metal's d and 0.7 for a metal's p."}, "notes": ["Our DFT code projects the states on free atoms' orbitals, made orthogonal by Löwdin's method, and our own script averages over energy, so counts and shares are approximate.", "A shell's centre is the mean energy of the middle 80% of its filled states, over all its element's atoms, and its marks are the means around their 10% and 90% points. Its count includes its share of the bonds, so a formally empty shell has one too.", "Energies are from the Fermi level, and states are counted down to −12 eV. A shell may have gaps between its marks, so its centre is a mean and needn't be a level. Weight in a distant band can pull a mark far out, and the centre too.", "Densities of states are of both spins, and are converged to about 5%, except beside narrow peaks and in dips. Those at the Fermi level are averaged over about 0.1 eV, so beside a steep edge they take in its tail.", "The empty d shell of Ca is projected on for the shares, and not for the counts.", "The d shell of Ca is wide enough to take in part of the neighbours' states, so its weight at the Fermi level can be too high.", "These states are calculated without spin–orbit coupling, which would split Au 5d."], "caution": "Some of these results are doubtful; see the notes after them.", "values": {"filled_shells": {"Rh 4d": {"electrons_per_atom": 9.1, "centre_eV": -1.67, "lower_mark_eV": -1.9, "upper_mark_eV": -1.3}, "Au 5d": {"electrons_per_atom": 9.9, "centre_eV": -4.89, "lower_mark_eV": -5.2, "upper_mark_eV": -4.4}}, "states_at_the_fermi_level_per_eV_per_atom": 0.36, "mean_states_per_eV_per_atom_in_ranges_from_the_fermi_level": {"−1.5 to 0 eV": 0.47, "−0.3 to 0 eV": 0.38, "0 to 0.3 eV": 0.47, "0 to 1.5 eV": 0.69}, "shares_at_the_fermi_level_percent": {"Ca 3d": 43, "Rh 4d": 7, "Au 5d": 2, "the rest": 48}, "states_at_the_fermi_level_per_eV_per_atom_of_its_element": {"Ca 3d": 0.26, "Rh 4d": 0.18, "Au 5d": 0.027}}, "structure": {"cell": {"a": 9.916, "b": 14.094, "c": 4.971}, "sites": [["Ca", "4i", 0, 0.1322, 0], ["Ca", "4i", 0, 0.3691, 0], ["Ca", "8q", 0.2474, 0.1312, 0.5], ["Rh", "4j", 0, 0.254, 0.5], ["Au", "2c", 0.5, 0, 0.5], ["Au", "4g", 0.2499, 0, 0]], "relaxed_in": "r²SCAN", "starting_structure": "a calculated one from the Alexandria database"}, "ground_state": {"method": "r²SCAN", "program": "our DFT code", "energy_above_hull_meV_per_atom": 65, "magnetic_order": "none"}, "notes_on_the_results": {"notes": ["Within 1.5 eV of the Fermi level the density of states, per eV and atom and averaged over about 0.1 eV, is highest (1.64) at the lower end of that range. Within 1.5 eV of the Fermi level it is lowest (0.36) at the Fermi level.", "The rest of the states lies in shells that aren't named, such as most elements' outer s, or in no orbital, as between the atoms. At the Fermi level it is so large that the named shells are a poor description. Most metals' empty p shells aren't projected on, so their neighbours' counts and shares take in part of that weight."]}, "run_times": {"this_property": ["Our DFT code, r²SCAN single point with density of states, 2 runs (13 atoms, 175 k-points, 832-point k-mesh for the density of states): 57 to 60 s each on 16 vCPUs (Intel Xeon).", "Of these, the runs added for the analysis of the shells (methods run: r²SCAN) used 16 vCPU-minutes.", "Of these, the runs added for the analysis of the Fermi level (methods run: r²SCAN) used 15 vCPU-minutes.", "A calculation may also rest on runs that weren't added for it."]}}